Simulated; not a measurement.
{"formula": "NaCu3F8", "space_group": "C2/m", "property": "electric field gradients and quadrupole couplings", "method": {"name": "r²SCAN", "program": "dft", "known_error": "In our tests on 74 crystals, none a known magnet or with a U, 83 quadrupole couplings lay typically 10% from the measured ones, but small ones can be far off, and in four salts with nearly degenerate d orbitals Fe's Mössbauer splittings were mostly 1.6 to 3 times too large."}, "notes": ["The gradients are for atoms at rest. Vzz is the tensor's principal value of largest size. A coupling is the size of eQVzz/h, for the isotope's tabulated quadrupole moment Q (Stone, IAEA, INDC(NDS)-0833, 2021). A site's number counts its element's sites in the structure's order.", "The gradients are those of the magnetic state, whose order, uneven filling of the orbitals or slight distortion can give a site a gradient or an asymmetry that the structure's symmetry forbids. Where it makes a site's atoms differ, the largest is given. An NQR line leaves out the hyperfine field of that order, which would split it.", "The remaining notes are on the crystal's structure and ground state.", "r²SCAN can choose the wrong magnetic order, or give one to a crystal that really has none."], "caution": "Some of these results are doubtful; see the notes after them.", "values": {"sites": {"Na": {"Vzz_1e21_V_per_m2": -0.84, "asymmetry": 0.8, "isotope": "23Na", "quadrupole_coupling_size_MHz": 2.1, "highest_NQR_line_MHz": 1.16}, "Cu1": {"Vzz_1e21_V_per_m2": -7.96, "asymmetry": 0.14, "Vzz_axis": "towards a neighbouring F", "isotope": "63Cu", "quadrupole_coupling_size_MHz": 42.3, "highest_NQR_line_MHz": 21.2}, "Cu2": {"Vzz_1e21_V_per_m2": -20.7, "asymmetry": 0.14, "Vzz_axis": "at 90° to its shortest bond (to F)", "isotope": "63Cu", "quadrupole_coupling_size_MHz": 110, "highest_NQR_line_MHz": 55.3}, "F1": {"Vzz_1e21_V_per_m2": 12.7, "asymmetry": 0.55}, "F2": {"Vzz_1e21_V_per_m2": -10.5, "asymmetry": 0.83}, "F3": {"Vzz_1e21_V_per_m2": 15.5, "asymmetry": 0.34}}}, "structure": {"cell": {"a": 9.249, "b": 6.344, "c": 4.744, "beta": 93.27}, "sites": [["Na", "2a", 0, 0, 0], ["Cu", "2b", 0, 0.5, 0], ["Cu", "4f", 0.25, 0.25, 0.5], ["F", "4i", 0.3466, 0, 0.2515], ["F", "4i", 0.1588, 0, 0.6364], ["F", "8j", 0.097, 0.2822, 0.2167]], "relaxed_in": "r²SCAN", "starting_structure": "a calculated one from the Alexandria database"}, "ground_state": {"method": "r²SCAN", "program": "dft", "energy_above_hull_meV_per_atom": 0, "magnetic_order": "antiferromagnetic"}, "notes_on_the_results": {"notes": ["By Löwdin's projections, Cu1's d orbitals hold 8.87 electrons, and dxy + dx²−y² − (dxz + dyz)/2 − dz² is −0.13, with z along the axis of Vzz; Cu2's d orbitals hold 9.11 electrons, and dxy + dx²−y² − (dxz + dyz)/2 − dz² is −0.66, with z along the axis of Vzz. These counts move charge from anions to cations, so they compare only between sites with like neighbours, and to about 0.03 electron. A positive imbalance makes Vzz more positive, but uneven p orbitals, which aren't counted, often outweigh it.", "Where the asymmetry is near 1, Vzz's sign and axis say little.", "The remaining notes are on the crystal's structure and ground state.", "The crystal's relaxation moved far from the starting structure.", "Without a U, the gap in r²SCAN of a compound with moments on an open d shell can be several times too narrow."]}, "run_times": {"this_property": ["r²SCAN single point with electric field gradients, 2 runs (24 atoms, spin-polarised): 2.2 min (336 k-points) and 6.4 min (810 k-points) on 16 vCPUs (Intel Xeon).", "r²SCAN single point (24 atoms, 384 k-points, spin-polarised): 6.2 min on 16 vCPUs (Intel Xeon).", "Together these used 4.0 vCPU-hours."]}}